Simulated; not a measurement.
{"property": "core-level binding energies and their shifts (XPS)", "surface": "bare CoSi₂(111), ending in a Si–Co–Si trilayer", "species": "ZrCl4 (zirconium tetrachloride), adsorbed whole. Its Zr is bonded to 1 Co and 2 Si of the surface; 2 of its Cl are each bonded to 1 Si of the surface.", "structure_from": "r²SCAN+rVV10 in our DFT code relaxed it, after a search with a learned potential. It's the lowest structure found in which the adsorbate stays whole, but the search also met a lower product of a reaction. In that functional it lies at -1.25 eV from the clean slab and the free adsorbate.", "series": ["Core levels after adsorption of compounds of Zr on bare CoSi₂(111), ending in a Si–Co–Si trilayer, changing the ligands", "Core levels after adsorption of the compounds MCl4 on bare CoSi₂(111), ending in a Si–Co–Si trilayer, changing the central atom M", "Core levels after adsorption of ZrCl4 on bare silicides and aluminides, changing the compound"], "slab": "The slab was cut from the bulk crystal, with 3 Si–Co–Si trilayers. The lowest is held at the bulk's places. Here its cell has 54 Si, 27 Co, Zr and 4 Cl in all, on 1.10 nm², which makes 0.91 of the added species per nm².", "definition": "A binding energy is the energy that takes one electron out of that atom's core shell, with the other electrons relaxed and the nuclei held, as in the main line of an X-ray photoelectron spectrum (XPS). It counts from the Fermi level. For a shift from a gas, the clean face's work function is added. A shift is this line less the other, so that a positive one is a higher binding energy. Its initial-state part is the change in the depth of the shell's Kohn–Sham level without a hole, and its final-state part is the rest, which is negative where the hole is better screened. Satellites, multiplets and vibrations are left out.", "method": "Plane-wave PAW DFT in VASP 6.6.1, in r²SCAN, RPBE and PBEsol, all on that one structure, with a cutoff of 450 eV, real-space projectors, Gaussian smearing of 0.15 eV, a shifted 3×3 mesh, and the Coulomb kernel cut off across the vacuum. The PAW files are Si_GW, Co, Zr_sv and Cl_GW. Each energy is the difference of two self-consistent total energies, with and without the hole (ΔSCF). The hole is spherical and has no spin, and the rest of the core is frozen. The runs have no spin. The electron goes to the Fermi level. Our own classical correction, for a charge and its mirror image with the calculated dipole, takes out the repulsion of the hole's periodic images. Charges are Bader's, from critic2, and count the hole's own. They're only a rough guide to a shift, since a hole makes its atom's basin swell, and the border between two atoms of one element moves easily. So a species' gain of Bader electrons overstates what the hole draws from the slab, most of all where its atom is bonded to the surface. A bond here is a distance within about 0.4 Å of the sum of two covalent radii.", "scale": "The calculation gives only differences, so each functional is made to match one measured line of each element, which no shift depends on: Zr 3d5/2 at 178.8 eV from the Fermi level in zirconium (as given by the X-Ray Data Booklet); Cl 2p3/2 at 207.39 eV in HCl gas (as given by Beach, 1985); Si 2p3/2 at 107.1 eV in SiH4 gas (our estimate from the 107.3 eV that Ozaki et al., 2016 give for Si 2p, which we take for the doublet's centre); Co 2p3/2 at 778.06 eV from the Fermi level in CoTe₂ (as given by Shelke et al., 2025).", "known_errors": "Our lab check was on faces of metals, clean and with atoms or small molecules. r²SCAN missed 19 measured shifts of the substrate's own top atoms by 0.07 eV on average, or 20% of their mean size (RPBE by 0.06 eV and PBEsol by 0.06 eV), and by 0.1 at most, and had the right sign in 15 of the 15 of 0.2 eV or more. It missed 34 binding energies by 0.20 eV on average, or 0.05% (RPBE by 0.26 eV and PBEsol by 0.27 eV), and by 0.7 at most. In a change of those from one species or surface to another it missed by 0.29 eV, or 23% of the changes' mean size. That met our own marks. It had no case like this one, with such a species on this sort of substrate, so these values' errors may be larger. A transition metal's own line in a compound is less sure: r²SCAN missed 6 measured shifts of Ti, Cr, Fe and Co between gases by 0.45 eV on average, or 18% (HSE06 by 0.30 eV). The scale of Zr and Co is set in a metallic crystal, and carries over to other materials less well. On such scales r²SCAN's binding energies of gases were off from measurements by -0.1 to +0.1 eV for Sn, -1.2 to -0.3 eV for Ti, -1.1 to -0.3 eV for Cr, +0.3 to +0.4 eV for Fe and +0.2 to +0.9 eV for Co (at most 0.3%), and no other element was tested. A distance between such a line and another element's has that error too, and shifts between like compounds should be surer. On the molecules by which we chose the PAW files, r²SCAN's shifts differed on average from those of all-electron PySCF, whose whole core relaxes, by 0.05 eV for Zr (2%; 4 molecules; 0.05 eV in the final-state part alone), 0.09 eV for Cl (3%; 7 molecules; 0.03 eV in the final-state part alone), 0.18 eV for Si (7%; 6 molecules; 0.11 eV in the final-state part alone) and 0.04 eV for Co (5%; 2 molecules; 0.17 eV in the final-state part alone). In tests on Al, Cu or Ru, a line moved by 0.02 eV on average and 0.07 at most with the holes twice as far apart, at the same coverage (6 holes, in PBEsol); by 0.01 eV on average and 0.02 at most with a finer k-mesh (6 holes, in PBEsol); by 0.04 eV on average and 0.14 at most with a cutoff of 600 eV and exact projectors (6 holes, in r²SCAN). At the top of a tall species the holes' distance moved one by 0.11 eV. No thicker slab of a metal was tested. No shift of a surface species from a free molecule was checked against measurements, and such a one also has the error of the face's vacuum level. The lines are for this coverage, and include the field of the species in the other cells. In three PBEsol tests outside metals, a quarter of the coverage moved a line by 0.14 to 0.37 eV, or 14 to 27% of the species' change to the vacuum level. A line also depends on its structure: bonds 0.02 Å shorter moved one molecule's Hf 4f by 0.22 eV.", "substrate": {"about": "Its own lines are of a hole in a supercell of 81 atoms of the bulk crystal, at the slab's calculated lattice. The scales' crystals have lattices of their own, so even a pure metal's line can differ a little from the one that sets its scale.", "binding_energy_eV": {"Co 2p3/2": {"r²SCAN": 778.54, "RPBE": 778.61, "PBEsol": 778.59}, "Si 2p3/2": {"r²SCAN": 99.39, "RPBE": 99.5, "PBEsol": 99.58}}, "clean_face's_work_function_eV": {"r²SCAN": 5.29, "RPBE": 5.06, "PBEsol": 5.2}, "work_function_with_the_species_in_r²SCAN_eV": 5.44}, "lines": [{"line": "Zr 3d5/2", "atom": "Zr1", "which_is": "Zr in ZrCl4, bonded to 4 Cl, and to Co and 2 Si of the surface", "atoms_like_it_with_itself": 1, "bond_lengths_ang": {"Cl": [2.35, 2.37, 2.56, 2.56], "surface Co": [2.63], "surface Si": [3.01, 3.01]}, "height_over_the_clean_face's_outermost_heavy_atom_ang": 2.2, "binding_energy_eV": {"r²SCAN": 180.74, "RPBE": 180.58, "PBEsol": 180.5}, "shifts": [{"from": "free ZrCl4's Zr bonded to 4 Cl", "eV": {"r²SCAN": -3.32, "RPBE": -3.36, "PBEsol": -3.25}, "initial-state_part_in_r²SCAN_eV": -0.31, "final-state_part_in_r²SCAN_eV": -3.01}], "in_r²SCAN": {"bader_charge_without_and_with_the_hole_e": [2.13, 1.79], "species'_gain_of_bader_electrons_with_the_hole": 1.12, "correction_for_the_hole's_images_already_included_eV": 0.0}}, {"line": "Cl 2p3/2", "atom": "Cl2", "which_is": "Cl in ZrCl4, bonded to Zr, and to Si of the surface", "atoms_like_it_with_itself": 2, "bond_lengths_ang": {"Zr": [2.56], "surface Si": [2.31]}, "height_over_the_clean_face's_outermost_heavy_atom_ang": 2.1, "binding_energy_eV": {"r²SCAN": 198.76, "RPBE": 198.77, "PBEsol": 198.82}, "shifts": [{"from": "free ZrCl4's Cl bonded to Zr", "eV": {"r²SCAN": -1.94, "RPBE": -2.06, "PBEsol": -1.99}, "initial-state_part_in_r²SCAN_eV": 0.66, "final-state_part_in_r²SCAN_eV": -2.6}], "in_r²SCAN": {"bader_charge_without_and_with_the_hole_e": [-0.68, -0.07], "species'_gain_of_bader_electrons_with_the_hole": 0.5, "correction_for_the_hole's_images_already_included_eV": -0.01}}, {"line": "Cl 2p3/2", "atom": "Cl3", "which_is": "Cl in ZrCl4, bonded to Zr", "atoms_like_it_with_itself": 2, "bond_lengths_ang": {"Zr": [2.37]}, "height_over_the_clean_face's_outermost_heavy_atom_ang": 3.2, "binding_energy_eV": {"r²SCAN": 198.07, "RPBE": 198.13, "PBEsol": 198.17}, "shifts": [{"from": "free ZrCl4's Cl bonded to Zr", "eV": {"r²SCAN": -2.64, "RPBE": -2.7, "PBEsol": -2.64}, "initial-state_part_in_r²SCAN_eV": -0.59, "final-state_part_in_r²SCAN_eV": -2.05}], "in_r²SCAN": {"bader_charge_without_and_with_the_hole_e": [-0.61, 0.03], "species'_gain_of_bader_electrons_with_the_hole": 0.6, "range_of_the_like_atoms'_initial-state_shifts_from_this_one_eV": [0.0, 0.35], "correction_for_the_hole's_images_already_included_eV": -0.07}}, {"line": "Si 2p3/2", "atom": "Si4", "which_is": "surface Si bonded to 3 Co and 2 Si, and to Cl and Zr of the species", "atoms_like_it_with_itself": 2, "bond_lengths_ang": {"Co": [2.24, 2.25, 2.28], "Si": [2.56, 2.58], "species Cl": [2.31], "species Zr": [3.01]}, "height_over_the_clean_face's_outermost_heavy_atom_ang": 0.0, "binding_energy_eV": {"r²SCAN": 99.44, "RPBE": 99.52, "PBEsol": 99.62}, "shifts": [{"from": "the substrate's own line", "eV": {"r²SCAN": 0.05, "RPBE": 0.03, "PBEsol": 0.04}, "initial-state_part_in_r²SCAN_eV": 0.14, "final-state_part_in_r²SCAN_eV": -0.09}], "in_r²SCAN": {"bader_charge_without_and_with_the_hole_e": [0.74, -0.18], "correction_for_the_hole's_images_already_included_eV": 0.0}}, {"line": "Co 2p3/2", "atom": "Co5", "which_is": "surface Co bonded to 7 Si, and to Zr of the species", "atoms_like_it_with_itself": 1, "bond_lengths_ang": {"Si": "2.24 to 2.45", "species Zr": [2.63]}, "height_over_the_clean_face's_outermost_heavy_atom_ang": -0.4, "binding_energy_eV": {"r²SCAN": 778.71, "RPBE": 778.74, "PBEsol": 778.73}, "shifts": [{"from": "the substrate's own line", "eV": {"r²SCAN": 0.17, "RPBE": 0.14, "PBEsol": 0.13}, "initial-state_part_in_r²SCAN_eV": 0.29, "final-state_part_in_r²SCAN_eV": -0.12}], "in_r²SCAN": {"bader_charge_without_and_with_the_hole_e": [-1.18, -0.9], "correction_for_the_hole's_images_already_included_eV": 0.0}}], "agreement_of_the_functionals": {"shifts_whose_sign_they_agree_on": 4, "shifts_whose_sign_they_disagree_on": 0, "other_shifts_within_0.1_eV_of_zero_in_one_or_more": 1, "their_mean_span": "0.07 eV, or 4% of the shifts' mean size"}, "clean_face's_top_atoms'_binding_energies_in_r²SCAN_eV": ["Si bonded to 3 Co and 3 Si, 0.0 Å deep: 98.54", "Co bonded to 7 Si, 0.7 Å deep: 778.24", "Si bonded to 4 Co and 3 Si, 1.4 Å deep: 99.23", "Si bonded to 4 Co, 2.9 Å deep: 99.33"], "structure": {"about": "In Å, with z along the outward normal. The atoms with lines are numbered, and the rest of the species and the slab's nearest atoms follow.", "cell_ang": [[11.259, 0.0, 0.0], [-5.629, 9.75, 0.0], [0.0, 0.0, 22.0]], "atoms": ["Zr1 0.00 0.00 0.00", "Cl2 2.55 -0.20 -0.03", "Cl3 0.00 -2.14 1.02", "Si4 1.94 -0.69 -2.20", "Co5 0.00 0.36 -2.61", "Cl -0.01 1.96 1.29", "Cl -2.55 -0.21 -0.03", "Si -1.94 -0.69 -2.20", "Co 1.88 -2.83 -2.86", "Co 3.76 0.43 -3.00", "Si 0.00 2.58 -2.11", "Si -1.82 1.48 -3.59", "Si 1.82 1.48 -3.59", "Si 0.00 -1.78 -3.63", "Si 0.00 0.39 -5.06", "Si 3.76 -1.79 -3.62", "Co -3.76 0.43 -3.00"]}, "run_times": ["the ground state of a slab in VASP, in PBEsol and then RPBE and then r²SCAN (86 atoms): 1,491 s on 16 vCPUs (Intel Xeon).", "a core hole of a slab in VASP, in PBEsol and then RPBE and then r²SCAN, 5 runs (86 atoms): 1,243 to 3,234 s each on 16 vCPUs (AMD EPYC, Intel Xeon)."]}